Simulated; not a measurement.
{"formula": "Cs2Ac2ZrSe6", "space_group": "C2/m", "property": "point defect", "of": {"defect": "Ac vacancy"}, "method": {"name": "r²SCAN+rVV10 supercell at one k-point, searched from several starting structures in PBEsol, corrected for its size, and set against HSE06's band edges", "program": "VASP 6.6.1, with our DFT code for the band edges and the permittivity, and pydefect 0.10.1 for the correction", "known_error": "This sort of defect wasn't checked systematically, but donors' levels deeper than 0.1 eV were 0.4 eV from measured ones on average, and anion vacancies' 0.6 eV; formation energies were 0.5 eV off for Schottky and Frenkel pairs, nearly all in halides, and a like calculation of neutral oxygen vacancies was 0.8 eV off."}, "notes": ["Charges from +3 to −3 were calculated, in a supercell of 55 atoms whose images lie 12.9 Å apart. There, at one mean-value k-point, away from Γ, VASP relaxed 50 defect structures with PBEsol, and then, with r²SCAN+rVV10, the best at each charge that the defect held. A relaxation stops, often at its first step in the second functional, once it is predicted to gain under 4 meV more in the first or 8 meV in the second, and that gain is counted. One that runs out of steps may have up to 50 meV left. The size correction (after Kumagai and Oba) uses a static permittivity of 6.8 to 16.9 by axis.", "At a charge of −1 or above, the vacancy's holes can bond the anions around it in many ways. So further starting structures brought those anions together, or moved one towards the empty site. The most promising new structures, if any, were also relaxed in r²SCAN+rVV10, and count where it finds them clearly lower. A still lower one isn't ruled out.", "The remaining notes are on the crystal's structure and ground state.", "The gap in r²SCAN+rVV10 is typically 20 to 30% too narrow, by our tests.", "With spin–orbit coupling a gap in r²SCAN+rVV10 is usually too narrow, so it needn't be nearer the real one than the gap without."], "caution": "Some of these results are doubtful; see the notes after them.", "values": {"host_band_gap_eV": 2.68, "stable_charges": [3, 1, -1, -3], "further_charges_may_be_stable": true, "transition_levels": [{"charges": "+3/+1", "above_valence_band_eV": 0.55, "below_conduction_band_eV": 2.14}, {"charges": "+1/-1", "above_valence_band_eV": 1.03, "below_conduction_band_eV": 1.66}, {"charges": "-1/-3", "above_valence_band_eV": 1.42, "below_conduction_band_eV": 1.26}], "formation_energy_with_fermi_level_at_valence_band_top_eV": {"+3": 0.34, "+2": 0.97, "+1": 1.43, "0": 2.79, "-1": 3.49, "-2": 5.14, "-3": 6.33}, "formation_energy_with_fermi_level_in_mid_gap_eV": 2.15, "growth_for_these_energies": {"favours_the_defect": "most", "chemical_potentials_from_elements_at_0_K_eV": {"Ac": -5.29}, "in_equilibrium_with": ["the phases into which the crystal would decompose, in its place", "solid CsAcSe₂ from Alexandria", "solid Ac₂ZrSe₅ (structure by analogy)", "solid Cs₂ZrSe₃ from the Materials Project", "solid AcSe₂ (structure by analogy)"]}, "opposite_growth": {"chemical_potentials_from_elements_at_0_K_eV": {"Ac": -3.44}, "in_equilibrium_with": ["the phases into which the crystal would decompose, in its place", "solid CsAcSe₂ from Alexandria", "solid Ac₂ZrSe₅ (structure by analogy)", "solid Cs₂ZrSe₃ from the Materials Project", "solid CsZr₂Se₄ from our own calculations"], "adds_to_formation_energy_eV": 1.85}, "capture_of_a_carrier": {"charge_before": 0, "captures": "hole", "zero_phonon_line_eV": 1.36, "relaxation_energy_eV": 1.25, "mean_phonon_energy_meV": null, "huang_rhys_factor": null, "classical_barrier_to_nonradiative_capture_eV": null, "emission_peak_if_radiative_eV": null, "emission_width_at_300_K_eV": null}}, "structure": {"cell": {"a": 7.598, "b": 12.943, "c": 8.81, "beta": 107.26}, "sites": [["Cs", "4g", 0, 0.174, 0], ["Ac", "4h", 0, 0.334, 0.5], ["Zr", "2c", 0, 0, 0.5], ["Se", "4i", 0.2288, 0, 0.3124], ["Se", "8j", 0.2149, 0.149, 0.6884]], "relaxed_in": "r²SCAN+rVV10", "starting_structure": "a calculated one from the Alexandria database"}, "ground_state": {"method": "r²SCAN+rVV10", "program": "our DFT code", "energy_above_hull_meV_per_atom": 68, "magnetic_order": "none"}, "notes_on_the_results": {"notes": ["Aligned by the mean electrostatic potential, HSE06's valence-band top lies 0.27 eV below r²SCAN+rVV10's, and its conduction-band bottom 0.23 eV above r²SCAN+rVV10's, whose gap is 2.18 eV with the supercell's settings. These values leave out spin–orbit coupling, which narrows the ground state's gap by 0.14 eV. Unless it is said below, a deep level stays put while those edges move, so its depth changes by that edge's shift.", "The level (+3/+1) takes more than one electron at once, but there the charge +2 lies 0.08 eV higher, so near that a negative U isn't shown. The level (+1/−1) takes more than one electron at once (negative U), and there the charge 0 lies 0.33 eV higher. The level (−1/−3) takes more than one electron at once (negative U), and there the charge −2 lies 0.23 eV higher.", "At a charge of −3, its 6 nearest Se (at first 3.10 Å away) move about 0.15 Å outwards. At a charge of −1, its 6 nearest Se (at first 3.10 Å away) move by up to 0.1 Å outwards and 0.7 Å inwards, and two Se have formed a bond of 2.39 Å. At a charge of +1, one Se atom nearby moves 2.9 Å, into the empty site, and then has 2 Se at 2.42 to 2.46 Å. At a charge of +3, one Se atom nearby moves 3.0 Å, into the empty site, and then has 2 Se at 2.41 to 2.46 Å, and 5 atoms have between them formed 3 Se–Se bonds of 2.38 to 2.46 Å.", "These energies put the crystal 68 meV per atom above its competing phases of other formulas, so it is taken as level with them, which narrows the chemical potentials' range or fixes them.", "At a charge of 0 the defect can capture a hole from the valence-band top, which frees 1.36 eV. The atoms then rearrange, by 34.6 amu^½ Å in mass-weighted distance, and give 1.25 eV to phonons, so the emission peaks at 0.10 eV. Of that relaxation, 0.15 eV is the correction for the cell's size, mostly for the ions' polarisation beyond it. The motion and its forces are only those within the cell. An atom moves by 1.5 Å or more, so that distance is too long if a like site lies nearer. By the forces that set off that motion, the phonons' mean energy is 5 meV, and so the Huang–Rhys factor is 250. That makes the band 0.19 eV wide at half its height in the cold, and 0.60 eV at 300 K. The two states' parabolas cross 0.00 eV up, which is the classical barrier to capture without light. Any error in HSE06's gap passes into these energies. This capture is at the level (+1/0), 1.36 eV above the valence-band top and 1.33 eV below the conduction-band bottom. That isn't among the levels above, since the state at a charge of 0 misses being stable by 0.33 eV where it comes nearest. In that state, with one unpaired electron and 37% of the atoms' spin on one Se, one Se atom nearby moves 2.5 Å, and then has 1 Se at 2.37 Å and 1 Zr at 2.87 Å. One pair of parabolas doesn't describe so long a move, so the phonons' energy, the Huang–Rhys factor and the barrier can't be trusted. By these energies so much of what the capture frees goes to phonons that it would hardly give light, so its peak and width are only for information. The hole is taken from its band's edge, though by this method it first traps itself in this crystal, by 0.20 eV, which would lower the zero-phonon line by as much. In our tests in GaN, this method's emission peaks were 0.15 to 0.9 eV too low.", "With the Fermi level less than 0.57 eV below the conduction-band bottom its energy is below zero, so it would form until it had pushed the Fermi level back. No growth is in equilibrium with so unstable a crystal. Its own atoms' chemical potentials are on average 0.07 eV higher than those that are used, and one element's may be many times that, which would shift the formation energies, but not the levels.", "The size correction reaches 1.6 eV, so the energy at a charge of −3 is less sure. Only the nearest neighbours are listed, so longer bonds may be left out. HSE06 often makes so wide a gap too narrow, by a few tenths of an eV or, in the widest, by over 2 eV, so levels may lie further from one edge or both than is given, and one just inside the true gap may be missed. The edges' error also passes into the formation energies of charged states, and of those with a shallow or localised carrier."]}, "run_times": {"this_property": ["Our DFT code, r²SCAN single point, 2 runs (11 atoms): 26 s (3×3×3 k-mesh) and 26 s (100 k-points) on 4 vCPUs.", "Our DFT code, r²SCAN single point with band energies (11 atoms, 3×3×3 k-mesh, bands at 77 k-points): 9 s on 16 vCPUs (AMD EPYC).", "Our DFT code, r²SCAN single point with band energies, 2 runs (11 atoms): 16 s (3×3×3 k-mesh, bands at 10 k-points) and 47 s (48 k-points, bands at 4 k-points) on 4 vCPUs.", "Our DFT code, HSE06 single point with band energies (11 atoms, 3×3×3 k-mesh, bands at 3 k-points): 99 s on 32 vCPUs (AMD EPYC).", "Our DFT code, r²SCAN DFPT Γ-point phonons, permittivity and Born charges with their ground state (11 atoms, 45 k-points, 144-point k-mesh for the field's response in a reduced basis): 19 min on 16 vCPUs (Intel Xeon).", "pydefect, finite-size charge corrections, 58 runs: 2 to 4 s each on 4 vCPUs, summing to 2.2 min.", "Its runs, timed or not, include those on the perfect crystal, and any on an element, but not those behind its hull of competing phases."]}}